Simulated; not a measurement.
{"formula": "NiO", "space_group": "Fm-3m", "property": "sound speeds, the Debye temperature, and rough estimates of the thermal conductivity", "method": {"name": "Christoffel's equation for sound, starting from the crystal as relaxed in vdW-DF3-opt2", "program": "VASP 6.6.1", "run_in": "vdW-DF3-opt2", "by_quantity": ["Debye temperature, longitudinal speed of sound, transverse speed of sound: vdW-DF3-opt2, from the elastic constants"], "in_general": "The elastic constants, from strained cells in the ground state's own method, give the speeds and the Debye temperature. Cahill's model gives the conductivity of a glass, and Slack's formula a rough one for the crystal, with no scattering calculated and the anharmonicity guessed from Poisson's ratio. In our test on 51 measured crystals, with r²SCAN's elastic constants, Slack's was typically off by a factor of 2.6, either way. The ground state's own program gives the stresses. Our own scripts fit the elastic constants to them, and apply the published formulas."}, "values": {"longitudinal_sound_speed_of_a_polycrystal_in_km/s": 6.72, "shear_sound_speed_of_a_polycrystal_in_km/s": 3.36, "Debye_mean_of_the_sound_speeds_in_km/s": 3.72, "highest_sound_speed_in_any_direction_in_km/s": 7.33, "lowest_sound_speed_in_any_direction_in_km/s": 2.87, "acoustic_impedance_of_a_polycrystal_in_MRayl": 46.5, "Debye_temperature_from_the_elastic_constants_in_K": 533, "least_lattice_thermal_conductivity_at_300_K_by_Cahill's_model_in_W/(m_K)": 1.37, "lattice_thermal_conductivity_at_300_K_by_Slack's_formula_in_W/(m_K)": 18.6}, "structure": {"cell": {"a": 4.156}, "sites": [["Ni", "4a", 0, 0, 0], ["O", "4b", 0.5, 0.5, 0.5]], "relaxed_in": "vdW-DF3-opt2", "starting_structure": "a measured one from the Crystallography Open Database"}, "notes_on_the_results": {"notes": ["Sound, from the elastic constants by VASP's vdW-DF3-opt2: in a polycrystal 6.72 km/s lengthwise and 3.36 in shear, from a bulk modulus of 208 GPa, a shear modulus of 77.9 GPa and a density of 6.91 g/cm³. Its acoustic impedance is 46.5 MRayl.", "The three waves' speeds in km/s are 7.33, 2.87 and 2.87 along a. Over all directions they range from 2.87 to 7.33.", "Debye temperature: 533 K, from a mean speed of 3.72 km/s, which is over the single crystal's directions and weights the slowest waves most.", "Cahill's model gives 1.37 W/(m K) at 300 K for the conductivity that its lattice would have as a glass, which is roughly the least that it could have.", "Slack's formula gives 19 W/(m K) at 300 K, for 2 atoms in the primitive cell and a Grüneisen parameter of 2.00, which is only guessed from Poisson's ratio, 0.33. No scattering of phonons was calculated."]}, "run_times": {"this_calculation": ["The learned potential PET-OMat, finite-difference Hessian to precondition DFT's relaxation, 5 runs (4 atoms): 1 s each on 4 vCPUs (AMD EPYC), summing to 5 s.", "VASP, vdW-DF3-opt2 relaxation in a fixed cell for the elastic constants, 5 runs (4 atoms, 1,372 k-points, spin-polarised, 1 step): 92 s to 2.8 min each on 16 vCPUs (AMD EPYC), summing to 11 min.", "Together these used 3.0 vCPU-hours."]}}